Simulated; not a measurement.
{"formula": "SrTi4(AsO4)6", "space_group": "R-3", "property": "band gap under pressure", "method": {"name": "r²SCAN, from cells of slightly less and more volume with the shape and atoms relaxed, at 0 K", "program": "dft", "known_error": "In our tests of r²SCAN on nine mostly stiff crystals without moments, the gap's dE/d ln V was on average 1.0 eV from the measured one and its dE/dP 7 meV per GPa, though a soft crystal's error per GPa can be many times that."}, "notes": ["The remaining notes are on the crystal's structure and ground state.", "In a wide-gap oxide of Ti, V, Nb, Ta, Mo or W, the gap in r²SCAN is typically 0 to 15% below the measured edge of absorption, by our tests."], "caution": "Some of these results are doubtful; see the notes after them.", "values": {"gap_slope_with_pressure_meV_per_GPa": null, "gap_slope_with_log_volume_eV": null, "least_direct_gap_slope_with_log_volume_eV": null, "hydrostatic_bulk_modulus_GPa": 56.6}, "structure": {"cell": {"a": 8.558, "c": 23.295}, "sites": [["Sr", "3a", 0, 0, 0], ["Ti", "6c", 0, 0, 0.1465], ["Ti", "6c", 0, 0, 0.3551], ["As", "18f", 0.002, 0.2814, 0.748], ["O", "18f", 0.0138, 0.821, 0.1889], ["O", "18f", 0.0237, 0.1866, 0.0883], ["O", "18f", 0.087, 0.2161, 0.399], ["O", "18f", 0.0934, 0.2154, 0.6962]], "relaxed_in": "r²SCAN", "starting_structure": "a guess, made by putting other elements into another crystal's structure, and relaxing or resizing it with learned potentials"}, "ground_state": {"method": "r²SCAN", "program": "dft", "energy_above_hull_meV_per_atom": 0, "band_gap_eV": 3.56, "magnetic_order": "none"}, "notes_on_the_results": {"notes": ["With 2% less and more volume (steps of 0.02 in ln V), and the shape and atoms relaxed, the pressure changes by +1.15 and −1.11 GPa, which is a bulk modulus of 56.6 GPa. Each 1% of volume changes a by 0.46% and c by 0.08%.", "The r²SCAN gap changes by +44 meV when squeezed and by −53 meV when stretched. Those make no single slope. The squeezed side alone gives a dE/d ln V of −2.22 eV and the stretched side −2.63, and neither counts as a result.", "The least direct gap changes by +57 meV when squeezed and by −67 meV when stretched. Those make no single slope. The squeezed side alone gives a dE/d ln V of −2.87 eV and the stretched side −3.35, and neither counts as a result."]}, "run_times": {"this_property": ["r²SCAN relaxation in a fixed cell, 5 runs (35 atoms, 98 k-points): from 24 s (2 steps) to 57 s (6 steps) on 16 vCPUs (AMD EPYC), summing to 3.1 min.", "r²SCAN single point with band energies, 3 runs (35 atoms, 25 k-points, bands at 34 k-points): 13 to 15 s each on 16 vCPUs (AMD EPYC), summing to 43 s.", "Together these used 62 vCPU-minutes."]}}